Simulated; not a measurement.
{"formula": "LaY2Mg3Rh2Pt", "space_group": "Amm2", "property": "electric field gradients and quadrupole couplings", "method": {"name": "r²SCAN", "program": "dft", "known_error": "These runs use's own PAW data, which differ from the ground state's."}, "notes": ["The gradients are for atoms at rest. Vzz is the tensor's principal value of largest size. A coupling is the size of eQVzz/h, for the isotope's tabulated quadrupole moment Q (Stone, IAEA, INDC(NDS)-0833, 2021). A site's number counts its element's sites in the structure's order.", "Spin–orbit coupling is left out, which can move the gradients at and beside Pt. In our tests it moved some heavy elements' by next to nothing, and Bi's in Bi₂Se₃ by over half.", "We haven't compared a gradient at Pt with measurement, so the known error doesn't cover it."], "caution": "Some of these results are doubtful; see the notes after them.", "structure": {"cell": {"a": 4.057, "b": 12.666, "c": 7.511}, "sites": [["La", "2a", 0, 0, 0], ["Y", "4d", 0, 0.207, 0.3745], ["Mg", "2b", 0.5, 0, 0.3425], ["Mg", "4e", 0.5, 0.1244, 0.6958], ["Rh", "4e", 0.5, 0.1668, 0.0763], ["Pt", "2a", 0, 0, 0.5717]], "relaxed_in": "r²SCAN", "starting_structure": "a calculated one from the Open Quantum Materials Database"}, "values": {"sites": {"La": {"Vzz_1e21_V_per_m2": -4.54, "asymmetry": 0.1, "isotope": "139La", "quadrupole_coupling_size_MHz": 22.6, "highest_NQR_line_MHz": 4.85}, "Y": {"Vzz_1e21_V_per_m2": -1.84, "asymmetry": 0.8}, "Mg1": {"Vzz_1e21_V_per_m2": 0.75, "asymmetry": 0.05, "isotope": "25Mg", "quadrupole_coupling_size_MHz": 3.59, "highest_NQR_line_MHz": 1.08}, "Mg2": {"Vzz_1e21_V_per_m2": 0.76, "asymmetry": 0.93, "isotope": "25Mg", "quadrupole_coupling_size_MHz": 3.67, "highest_NQR_line_MHz": 0.982}, "Rh": {"Vzz_1e21_V_per_m2": -7.31, "asymmetry": 0.89}, "Pt": {"Vzz_1e21_V_per_m2": 9.88, "asymmetry": 0.22, "Vzz_axis": "along a"}}}, "ground_state": {"method": "r²SCAN", "program": "dft", "energy_above_hull_meV_per_atom": 8, "magnetic_order": "none"}, "notes_on_the_results": {"notes": ["At Pt, a coarser mesh of k-points changes the gradient by 7%.", "By Löwdin's projections in the DFT code, Pt's d orbitals hold 9.33 electrons, and dxy + dx²−y² − (dxz + dyz)/2 − dz² is −0.07, with z along the axis of Vzz. These counts move charge from anions to cations, so they compare only between sites with like neighbours, and to about 0.03 electron. A positive imbalance makes Vzz more positive, but uneven p orbitals, which aren't counted, often outweigh it.", "The gradient at Pt is what is left of large parts that cancel.", "At La, Y, Mg1, Mg2 and Rh, a coarser mesh of k-points may change the gradient by up to a quarter, or by 0.04 × 10²¹ V/m² where it is small.", "Where the asymmetry is near 1, Vzz's sign and axis say little."]}, "run_times": {"this_property": ["r²SCAN single point with electric field gradients (9 atoms, 2,112 k-points): 2.8 min on 4 vCPUs (Intel Xeon).", "r²SCAN single point with electric field gradients on a coarser k-mesh as a check (9 atoms, 960 k-points): 52 s on 4 vCPUs (Intel Xeon).", "r²SCAN single point (9 atoms, 480 k-points): 51 s on 4 vCPUs (AMD EPYC).", "Together these used 18 vCPU-minutes."]}}